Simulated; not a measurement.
{"formula": "TlCrBr4", "space_group": "C2/c", "property": "Bader charges", "method": {"name": "r²SCAN+U+rVV10 (U = 1 eV on Cr), with Bader's analysis of the density", "program": "our DFT code", "known_error": "In our tests on over 100 crystals, our DFT code's and VASP's mean charges of an element differed by 0.01 e in the median, and by about 0.3 e at most, in perchlorates, where our DFT code's match a calculation with all the electrons."}, "notes": ["A Bader charge is not an oxidation state: in a salt it's usually smaller, and in an alloy it also counts how the atoms share the space.", "Our own script averages the atoms' charges, and gives any maximum of the density on a bond between two like atoms of a non-metal or metalloid to those atoms.", "The values leave out spin–orbit coupling.", "The remaining notes are on the crystal's structure and ground state.", "In our tests on five chlorides and bromides, the gap in r²SCAN with a U was up to 1.5 eV too narrow.", "r²SCAN+U+rVV10 can choose the wrong magnetic order, or give one to a crystal that really has none."], "caution": "The crystal's structure or ground state is in some doubt; see the notes after the results.", "structure": {"cell": {"a": 9.536, "b": 13.665, "c": 6.334, "beta": 116.35}, "sites": [["Tl", "4e", 0, 0.1473, 0.25], ["Cr", "4e", 0, 0.5722, 0.25], ["Br", "8f", 0.1718, 0.4428, 0.186], ["Br", "8f", 0.1568, 0.2965, 0.6893]], "relaxed_in": "r²SCAN+U+rVV10 (U = 1 eV on Cr)", "starting_structure": "a calculated one from the Alexandria database"}, "values": {"mean_charges_e": {"Tl": 0.71, "Cr": 1.49, "Br": -0.55}, "mean_basin_volumes_Å3": {"Tl": 35.4, "Cr": 10.2, "Br": 33.2}}, "ground_state": {"method": "r²SCAN+U+rVV10", "program": "our DFT code", "energy_above_hull_meV_per_atom": 65, "magnetic_order": "ferromagnetic", "kind_of_order_is_decided_in_this_method": false}, "notes_on_the_results": {"notes": ["The basins leave out 4% of the cell, where the density is under 0.001 electrons per bohr³.", "The remaining notes are on the crystal's structure and ground state.", "The crystal's relaxation moved far from the starting structure.", "The magnetic order is undecided, since the lowest states are too close to rank with confidence.", "The gap depends on the order: in r²SCAN+U+rVV10 and on the same k-points, another state, with opposed spins and no net moment, has a gap that is 0.06 eV wider."]}, "run_times": {"this_property": ["Our DFT code, r²SCAN+U+rVV10 single point with Bader charges (12 atoms, 128 k-points, spin-polarised): 89 s on 16 vCPUs (Intel Xeon)."]}}